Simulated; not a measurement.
{"formula": "MnPt", "space_group": "P4/mmm", "property": "relaxed structure and ground state", "method": {"name": "vdW-DF2", "program": "VASP 6.6.1", "in_general": "The crystal is relaxed with density functional theory in VASP, a plane-wave PAW code, using vdW-DF2, a nonlocal van der Waals functional, with spin. DFT starts from a learned potential's guess (PET-MAD or PET-OMat) where that lies near the starting structure, and from the starting structure too where the guess goes far. A few collinear magnetic orders are tried wherever a moment survives, and the relaxation keeps the starting symmetry unless such an order lowers it. All this is at 0 K, for perfectly ordered crystals, without zero-point energy, spin–orbit coupling or a Hubbard U. VASP gives the energies, forces and stresses, and our own optimiser moves the atoms and the cell, with the stress corrected for the finite cutoff.", "caveats": ["This functional's exchange is a GGA's, which makes a magnetic insulator's gap far too narrow, or closes it. In our test rev-vdW-DF2 gave NiCl₂ 1.0 eV, where HSE06 gave 4.2."]}, "notes": ["This functional's exchange is a GGA's, which makes a magnetic insulator's gap far too narrow, or closes it. In our test rev-vdW-DF2 gave NiCl₂ 1.0 eV, where HSE06 gave 4.2."], "structure": {"cell": {"a": 2.912, "c": 3.774}, "sites": [["Mn", "1a", 0, 0, 0], ["Pt", "1d", 0.5, 0.5, 0.5]], "relaxed_in": "vdW-DF2", "starting_structure": "a measured one from the Crystallography Open Database", "before_relaxation": {"space_group": "P4/mmm", "cell": {"a": 2.83, "c": 3.66}, "sites": [["Mn", "1a", 0, 0, 0], ["Pt", "1d", 0.5, 0.5, 0.5]]}}, "values": {"volume_Å3_per_atom": 15.99, "density_g_per_cm3": 12.98, "formation_energy_eV_per_atom": -0.471, "band_gap_eV": 0.0, "magnetic_order": "antiferromagnetic", "net_spin_moment_μB_per_formula_unit": 0.0, "largest_atomic_spin_moment_μB": 3.79}, "measured": ["Measured at an unlisted temperature: a = 2.830 Å and c = 3.660 Å (Philosophical Magazine, Serie 8 10, 291, 1964; COD 1523307). The relaxed volume is 9.2% larger."], "notes_on_the_results": {"notes": ["Relaxed MnPt: space group P4/mmm, 2 atoms in the primitive cell, 15.99 Å³ per atom, 12.98 g/cm³", "Neighbours: Mn has 8 Pt at 2.79 Å and 4 Mn at 2.91 Å [cuboctahedron]. Pt has 8 Mn at 2.79 Å and 4 Pt at 2.91 Å [cuboctahedron].", "Formation energy: −0.471 eV per atom, from antiferromagnetic γ-Mn (space group I4/mmm, not its usual form) and fcc Pt (space group Fm-3m).", "Magnetism: antiferromagnetic, with no net moment. Spins are opposed in all of the Mn–Mn pairs at 2.91 Å and in none at 3.77 Å. The spins form alternating (110) layers, 2.1 Å apart. The moments within atomic spheres, whose radii are about 0.4 of each atom's shortest bond and so grow with it, are Mn ±3.79 μB.", "This is the lowest state found from 18 collinear starts. On one structure from earlier in the search, far from the final one, rougher runs with fewer k-points give the states these energies in meV per Mn, by the share of Mn–Mn pairs that are opposed: all at 2.91 Å and none at 3.37 Å, −147; this order (all at 2.91 Å and half at 3.37 Å), −116; all at 2.91 Å and all at 3.37 Å, −112; parallel, 0. With each relaxed and with the full k-points, this state lies 209 meV per Mn below parallel spins. The order that is lowest in the list ends 96 meV per Mn above this one. The list leaves out further states, from +108 up.", "Band gap (vdW-DF2): none, so it is a metal. Its electrons could fill whole bands, but these overlap the next by at least 1.46 eV. The density of states at the Fermi level, averaged over about 0.1 eV, is 0.17 per eV per atom."]}, "run_times": {"this_calculation": ["VASP, vdW-DF2 single point, 27 runs (spin-polarised, light settings): from 14 s (2 atoms, 150 k-points) to 3.6 min (8 atoms, 384 k-points) on 16 vCPUs, summing to 23 min.", "The learned potential PET-OMat, finite-difference Hessian to precondition DFT's relaxation, 11 runs: from 9 s to 13 s (both of those: 4 atoms) on 4 vCPUs (Intel Xeon), summing to 2.0 min.", "VASP, vdW-DF2 relaxation, 11 runs (spin-polarised): from 1.7 min (4 atoms, 288 k-points, 3 steps) to 9.2 min (4 atoms, 300 k-points, 11 steps) on 16 vCPUs, summing to 46 min.", "VASP, vdW-DF2 single point with band energies (4 atoms, 1,620 k-points, bands at 183 k-points, spin-polarised): 3.2 min on 16 vCPUs (AMD EPYC).", "Together these used 20 vCPU-hours."]}}